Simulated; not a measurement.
{"formula": "Tl2OsCl6", "space_group": "C2/m", "property": "magnetic ground state among collinear orders", "method": {"name": "r²SCAN+rVV10", "program": "dft", "known_error": "On insulators without a U in our tests, it told rightly whether a magnet has a net moment or is an antiferromagnet in 124 of 135, missed measured ordered moments by 0.4 μB on average, and gave an order to 9 of 22 that really have none. Its competing phases and elements may have used any of our builds. Put on one zero, their energies agreed within 0.13 meV per atom in nine of ten, but about one magnetic run in fifty ended in another state."}, "notes": ["The moments are spins alone, and a site's is that within a sphere whose radius is about 0.4 of its atom's shortest bond. That holds only a third to three quarters of a 4d or 5d ion's spin.", "A label such as Cl2 counts that element's sites, in the structure's order.", "The values with spin–orbit coupling rest on a further run, with no atom moved and the spins started along c. All the others leave it out.", "Without a U, the gap in r²SCAN+rVV10 of a compound with moments on an open d shell can be several times too narrow.", "The magnetic orders were compared without spin–orbit coupling, which is strong on Os, and can change which is lowest."], "caution": "Some of these results are doubtful; see the notes after them.", "values": {"magnetic_order": "antiferromagnetic", "kind_of_order_is_decided_in_this_method": true, "net_moment_μB_per_formula_unit": 0.0, "site_moments_μB": {"Os": [1.13, -1.13], "Cl2": [0.03, -0.03], "Cl1": [0.09, -0.09]}, "with_spin_orbit": {"sizes_of_spin_moments_μB": {"Os": 1.04}}, "without_it_on_the_same_k_points": {"sizes_of_spin_moments_μB": {"Os": 1.13}}, "list_of_orders": [{"order": "the ground state's order (spins opposed in none of the Os–Os pairs at 5.68 Å, all at 6.77 Å and half at 6.83 Å)", "energy_meV_per_magnetic_atom": -37}, {"order": "spins opposed in none of the Os–Os pairs at 5.68 Å, none at 6.77 Å and all at 6.83 Å", "energy_meV_per_magnetic_atom": -22}, {"order": "spins opposed in all of the Os–Os pairs at 5.68 Å, all at 6.77 Å and half at 6.83 Å", "energy_meV_per_magnetic_atom": -8.1}, {"order": "spins opposed in all of the Os–Os pairs at 5.68 Å, none at 6.77 Å and all at 6.83 Å", "energy_meV_per_magnetic_atom": -2.6}, {"order": "parallel spins", "energy_meV_per_magnetic_atom": 0}]}, "structure": {"cell": {"a": 11.605, "b": 6.913, "c": 5.677, "beta": 89.46}, "sites": [["Tl", "4i", 0.3417, 0, 0.7748], ["Os", "2a", 0, 0, 0], ["Cl", "4i", 0.1594, 0, 0.2375], ["Cl", "8j", 0.0863, 0.2447, 0.7706]], "relaxed_in": "r²SCAN+rVV10", "starting_structure": "a calculated one from the Open Quantum Materials Database"}, "ground_state": {"method": "r²SCAN+rVV10", "program": "dft", "energy_above_hull_meV_per_atom": 27}, "notes_on_the_results": {"notes": ["By their coarse meshes of k-points, the list's energies can be several meV off.", "The crystal's strongest bonds, judged by their lengths, formed layers before its relaxation, and now form a three-dimensional network.", "The crystal lies 27 meV per atom above another structure of this formula, one built by analogy with a form of Tl₂ZrCl₆, in space group I4/mmm.", "Spins are parallel out to 5.68 Å, and opposed in all of the Os–Os pairs at 6.75 Å and in none at 6.91 Å. The spins form alternating (100) layers, 5.8 Å apart.", "This is the lowest state found from seven collinear starts. The list's distances and energies, per Os, are from rougher runs with fewer k-points, on the structure relaxed from parallel spins. With the two compared states relaxed and with the full k-points, this state lies 19.5 meV per Os below parallel spins. The list leaves out further states, from +4.8 up.", "The starting and relaxed structures are both distorted forms of one more symmetric crystal, but about different axes of it. The given structure, and any values by direction, are those of one domain of that distortion. A mixture of domains, or warmth, could average the distortion out."]}}